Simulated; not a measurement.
{"formula": "HfIr4Zn2Ga", "space_group": "P4/mmm", "property": "Bader charges", "method": {"name": "r²SCAN, with Bader's analysis of the density", "program": "our DFT code", "known_error": "In our tests on over 100 crystals, our DFT code's and VASP's mean charges of an element differed by 0.01 e in the median, and by about 0.3 e at most, in perchlorates, where our DFT code's match a calculation with all the electrons."}, "notes": ["Sites are numbered by element in the order of the structure's list, and are given only where an element's atoms differ by 0.05 e or more.", "A Bader charge is not an oxidation state: in a salt it's usually smaller, and in an alloy it also counts how the atoms share the space.", "Our own script averages the atoms' charges, and gives any maximum of the density on a bond between two like atoms of a non-metal or metalloid to those atoms.", "Electrons between the atoms, as in an electride, count as an atom's unless the density has a maximum there.", "The values leave out spin–orbit coupling."], "structure": {"cell": {"a": 4.318, "c": 6.218}, "sites": [["Hf", "1a", 0, 0, 0], ["Ir", "4i", 0, 0.5, 0.2633], ["Zn", "1b", 0, 0, 0.5], ["Zn", "1c", 0.5, 0.5, 0], ["Ga", "1d", 0.5, 0.5, 0.5]], "relaxed_in": "r²SCAN", "starting_structure": "a calculated one from the Open Quantum Materials Database"}, "values": {"mean_charges_e": {"Hf": 1.85, "Ir": -0.95, "Zn": 0.57, "Ga": 0.83}, "charges_of_unlike_sites_e": {"Zn1": 0.6, "Zn2": 0.53}, "mean_basin_volumes_Å3": {"Hf": 11.1, "Ir": 18.7, "Zn": 10.0, "Ga": 10.0}}, "ground_state": {"method": "r²SCAN", "program": "our DFT code", "energy_above_hull_meV_per_atom": 1, "magnetic_order": "none"}, "run_times": {"this_property": ["Our DFT code, r²SCAN single point with Bader charges (8 atoms, 720 k-points): 28 s on 4 vCPUs (AMD EPYC)."]}}